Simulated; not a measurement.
{"formula": "Co9FeO20", "space_group": "P-1", "property": "orbital make-up of the electronic states", "method": {"name": "r²SCAN+U+rVV10 (U = 2.3 eV on Co and 2.5 eV on Fe), with Löwdin's projections of the states", "program": "our DFT code", "known_error": "In our tests on eleven compounds of Cr to Ni, VASP's U, which acts on other orbitals than our DFT code's, gave the d states 1 to 9 points more of the valence edge, in one made the lowest empty state another band's, and moved the d states' centre up by up to 0.4 eV and the anion's p down by up to 0.6 in the five where those were compared, while another choice of orbitals often changes a share by 10 to 60% of itself."}, "notes": ["Our DFT code projects the states on free atoms' orbitals, made orthogonal by Löwdin's method, and our own script averages over energy, so counts and shares are approximate.", "A shell's centre is the mean energy of the middle 80% of its filled states, over all its element's atoms, and its marks are the means around their 10% and 90% points. Its count includes its share of the bonds, so a formally empty shell has one too.", "What a shell has below the lowest energy that is counted, as in the 2s bands of N, O and F, is left out, so its count can be short.", "Energies are from the valence-band top, and states are counted down to −12 eV. A shell may have gaps between its marks, so its centre is a mean and needn't be a level. Weight in a distant band can pull a mark far out, and the centre too.", "The U lowers the filled states of the shell that it acts on and raises the empty ones, so these figures depend on its size.", "The shares of the highest filled and the lowest empty state are means over any states that are degenerate with them. Those within 0.3 eV can differ, since a flatter band nearby can outweigh that state.", "The rest of the states lies in shells that aren't named, such as most elements' outer s, or in no orbital, as between the atoms. Most metals' empty p shells aren't projected on, so their neighbours' counts and shares take in part of that weight.", "The remaining notes are on the crystal's structure and ground state.", "In our tests on oxides, the gap in r²SCAN with a U missed measured ones by 0.5 eV on average, and was about as often too wide as too narrow.", "r²SCAN+U+rVV10 can choose the wrong magnetic order, or give one to a crystal that really has none."], "caution": "The crystal's structure or ground state is in some doubt; see the notes after the results.", "values": {"filled_shells": {"Co 3d": {"electrons_per_atom": 6.9, "centre_eV": -3.92, "lower_mark_eV": -6.4, "upper_mark_eV": -1.4}, "Fe 3d": {"electrons_per_atom": 5.6, "centre_eV": -6.02, "lower_mark_eV": -7.7, "upper_mark_eV": -2.5}, "O 2p": {"electrons_per_atom": 4.8, "centre_eV": -3.45, "lower_mark_eV": -6.3, "upper_mark_eV": -1.1}}, "shares_within_0.3_eV_of_the_valence_band_top_percent": {"O 2p": 56, "Co 3d": 26, "Fe 3d": 16, "the rest": 2}, "shares_within_0.3_eV_of_the_conduction_band_bottom_percent": {"Co 3d": 49, "O 2p": 37, "Fe 3d": 12, "the rest": 2}, "shares_of_the_highest_filled_state_percent": {"O 2p": 58, "Co 3d": 24, "Fe 3d": 16, "the rest": 2}, "shares_of_the_lowest_empty_state_percent": {"O 2p": 50, "Co 3d": 28, "Fe 3d": 19, "the rest": 3}}, "structure": {"cell": {"a": 4.893, "b": 7.398, "c": 8.904, "alpha": 78.99, "beta": 84.6, "gamma": 71.42}, "sites": [["Co", "1a", 0, 0, 0], ["Co", "2i", 0.1018, 0.299, 0.4977], ["Co", "2i", 0.2, 0.6, 1], ["Co", "2i", 0.2972, 0.9016, 0.5013], ["Co", "2i", 0.4, 0.2, 0], ["Fe", "1h", 0.5, 0.5, 0.5], ["O", "2i", 0.0307, 0.0773, 0.6057], ["O", "2i", 0.0739, 0.2234, 0.894], ["O", "2i", 0.1264, 0.3767, 0.1058], ["O", "2i", 0.1662, 0.5222, 0.392], ["O", "2i", 0.2117, 0.6857, 0.6103], ["O", "2i", 0.2739, 0.8233, 0.8942], ["O", "2i", 0.3262, 0.9766, 0.106], ["O", "2i", 0.3777, 0.1198, 0.3931], ["O", "2i", 0.4266, 0.2764, 0.6059], ["O", "2i", 0.4738, 0.4234, 0.8939]], "relaxed_in": "r²SCAN+U+rVV10 (U = 2.3 eV on Co and 2.5 eV on Fe)", "starting_structure": "a calculated one from the Materials Project"}, "ground_state": {"method": "r²SCAN+U+rVV10", "program": "our DFT code", "energy_above_hull_meV_per_atom": 220, "magnetic_order": "antiferromagnetic"}, "notes_on_the_results": {"notes": ["The remaining notes are on the crystal's structure and ground state.", "The electrons with a U may settle in several states, and this is the lowest that a search found in this cell."]}, "run_times": {"this_property": ["Our DFT code, r²SCAN+U+rVV10 single point with density of states (60 atoms, 54 k-points, 360-point k-mesh for the density of states, spin-polarised): 11 min on 16 vCPUs (AMD EPYC)."]}}